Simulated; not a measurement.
{"formula": "U2Ni12P7", "space_group": "P-6", "property": "a calculation that gave no result", "of": {"calculation": "small strains"}, "method": {"name": "small strains, for the crystal as relaxed in r²SCAN", "program": "The DFT code for the ground state"}, "notes": ["The remaining notes are on the crystal's structure and ground state.", "A partly filled 5f shell has several states in r²SCAN, and a calculation can end in one that is up to 0.1 eV per atom above the lowest, with another gap and another ranking of the magnetic orders. In our tests, r²SCAN's volumes for metals with moments on uranium ran from 4% too small to 7% too large.", "DFT can miss strong correlation in the 5f bands of uranium, so the real states at the Fermi level may be quite different.", "r²SCAN can give a metal moments that are too large, or that the real one lacks, and can choose the wrong order."], "caution": "The crystal's structure or ground state is in some doubt; see the notes after the results.", "structure": {"cell": {"a": 9.038, "c": 3.671}, "sites": [["U", "1a", 0, 0, 0], ["U", "1d", "1/3", "2/3", 0.5], ["Ni", "3j", 0.0991, 0.3938, 0], ["Ni", "3j", 0.3943, 0.2114, 0], ["Ni", "3k", 0.0494, 0.7646, 0.5], ["Ni", "3k", 0.5474, 0.1212, 0.5], ["P", "1e", "2/3", "1/3", 0], ["P", "3j", 0.0715, 0.6292, 0], ["P", "3k", 0.2658, 0.0402, 0.5]], "relaxed_in": "r²SCAN", "starting_structure": "a calculated one from the Materials Project"}, "ground_state": {"method": "r²SCAN", "program": "dft", "energy_above_hull_meV_per_atom": 9, "magnetic_order": "antiferromagnetic", "kind_of_order_is_decided_in_this_method": false}, "notes_on_the_results": {"notes": ["A strained cell's calculation didn't finish.", "The remaining notes are on the crystal's structure and ground state.", "The ground state's moments on uranium are the spins alone, without the orbital moments that spin–orbit coupling brings. The real moments on uranium, and their order, may be quite different, and in many such metals they vanish.", "The magnetic order is undecided, since a further order might lie lower by a rougher run, and the search that included it couldn't be completed.", "In its magnetic order, a distortion strains the crystal by up to 0.7% and shifts atoms by up to 0.03 Å, which is averaged out in the structure that is given."]}, "run_times": {"this_calculation": ["r²SCAN relaxation in a fixed cell for the elastic constants, 4 runs (42 atoms, 180 k-points, spin-polarised): from 98 min (6 steps) to 3.6 h (8 steps) on 16 vCPUs, summing to 11 h.", "r²SCAN relaxation in a fixed cell for the elastic constants, with its SCF unconverged, 2 runs (42 atoms, 180 k-points, spin-polarised): 2.5 to 4.6 h each on 16 vCPUs (AMD EPYC).", "r²SCAN relaxation in a fixed cell for the elastic constants, unfinished (42 atoms, 180 k-points, spin-polarised): 7.5 h on 16 vCPUs (AMD EPYC).", "Together these used 411 vCPU-hours."]}}